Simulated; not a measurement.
{"formula": "NaH", "space_group": "Fm-3m", "property": "relaxed structure and ground state", "method": {"name": "PBE0", "program": "dft", "in_general": "The crystal is relaxed with density functional theory in a plane-wave PAW code, using PBE0, a hybrid functional with a quarter of exact exchange, with spin. DFT starts from a learned potential's guess (PET-MAD or PET-OMat) where that lies near the starting structure, and from the starting structure too where the guess goes far. A few collinear magnetic orders are tried wherever a moment survives, and the relaxation keeps the starting symmetry unless such an order lowers it. All this is at 0 K, for perfectly ordered crystals, without zero-point energy, spin–orbit coupling, a Hubbard U or long-range dispersion forces. Here r²SCAN relaxes each crystal first and searches its magnetic orders. PBE0 then relaxes it again on a coarser k-mesh, and its energy is corrected to the usual mesh by the change that r²SCAN shows between the two. In HSE06, where we tested it, that leaves an error of about 2 meV per atom in an insulator, and up to 20 in a metal. Where both functionals give a crystal no moments and a gap of over 0.15 eV, and r²SCAN shows that the coarser mesh displaces its structure, that is corrected in the same way."}, "structure": {"cell": {"a": 4.805}, "sites": [["Na", "4a", 0, 0, 0], ["H", "4b", 0.5, 0.5, 0.5]], "relaxed_in": "PBE0", "starting_structure": "a measured one from the Crystallography Open Database", "before_relaxation": {"space_group": "Fm-3m", "cell": {"a": 4.88}, "sites": [["Na", "4a", 0, 0, 0], ["H", "4b", 0.5, 0.5, 0.5]]}}, "values": {"volume_Å3_per_atom": 13.87, "density_g_per_cm3": 1.44, "formation_energy_eV_per_atom": -0.238, "band_gap_eV": 5.56, "least_direct_gap_eV": 6.53, "magnetic_order": "none"}, "measured": ["Measured at an unlisted temperature: a = 4.880 Å (Wyckoff, Crystal Structures, volume 1, 1963; COD 9008680). The relaxed volume is 4.5% smaller."], "notes_on_the_results": {"notes": ["Relaxed NaH: space group Fm-3m, 2 atoms in the primitive cell, 13.87 Å³ per atom, 1.44 g/cm³", "Neighbours: Na has 6 H at 2.40 Å [NaH₆ octahedron]. H has 6 Na at 2.40 Å. The shortest Na–Na distance is 3.40 Å.", "Formation energy: −0.238 eV per atom, from bcc Na (space group Im-3m) and H₂ molecules.", "Magnetism: no moments.", "r²SCAN had relaxed the crystal to 13.77 Å³ per atom.", "Band gap (PBE0): 5.56 eV, indirect, from W to L. The least direct gap is 6.53 eV, at L. On this structure r²SCAN's gap is 4.39 eV, and its least direct gap is 5.25 eV."]}, "run_times": {"this_calculation": ["r²SCAN single point, 4 runs (2 atoms): from 1 s (7×7×7 k-mesh, spin-polarised) to 1 s (5×5×5 k-mesh) on 4 vCPUs (Intel Xeon), summing to 4 s.", "r²SCAN relaxation (2 atoms, 7×7×7 k-mesh, 3 steps): 1 s on 4 vCPUs (Intel Xeon).", "PBE0 relaxation (2 atoms, 5×5×5 k-mesh, 3 steps): 3 s on 16 vCPUs (Intel Xeon).", "r²SCAN single point with band energies, 2 runs (2 atoms, 7×7×7 k-mesh): 1 s (bands at 74 k-points) and 1 s (bands at 6 k-points) on 4 vCPUs (Intel Xeon).", "PBE0 single point with band energies (2 atoms, 6×6×6 k-mesh, bands at 1 k-point): 2 s on 16 vCPUs (AMD EPYC).", "Together these used 1.8 vCPU-minutes."]}}